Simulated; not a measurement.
{"formula": "ZnMoO4", "space_group": "P-1", "property": "relaxed structure and ground state", "method": {"name": "r²SCANh", "program": "dft", "in_general": "The crystal is relaxed with density functional theory in a plane-wave PAW code, using r²SCANh, a hybrid of r²SCAN with a tenth of exact exchange, with spin. DFT starts from a learned potential's guess (PET-MAD or PET-OMat) where that lies near the starting structure, and from the starting structure too where the guess goes far. A few collinear magnetic orders are tried wherever a moment survives, and the relaxation keeps the starting symmetry unless such an order lowers it. All this is at 0 K, for perfectly ordered crystals, without zero-point energy, spin–orbit coupling, a Hubbard U or long-range dispersion forces. Here r²SCAN relaxes each crystal first and searches its magnetic orders. r²SCANh then relaxes it again on a coarser k-mesh, and its energy is corrected to the usual mesh by the change that r²SCAN shows between the two. That leaves an error of about 2 meV per atom in an insulator, and up to 20 in a metal. Where both functionals give a crystal no moments and a gap of over 0.15 eV, and r²SCAN shows that the coarser mesh displaces its structure, that is corrected in the same way."}, "structure": {"cell": {"a": 6.942, "b": 8.33, "c": 9.68, "alpha": 96.61, "beta": 107, "gamma": 101.73}, "sites": [["Zn", "2i", 0.0323, 0.1146, 0.2876], ["Zn", "2i", 0.2534, 0.695, 0.9099], ["Zn", "2i", 0.4662, 0.3053, 0.5121], ["Mo", "2i", 0.0224, 0.296, 0.625], ["Mo", "2i", 0.3004, 0.397, 0.1604], ["Mo", "2i", 0.4944, 0.011, 0.2433], ["O", "2i", 0.0217, 0.1231, 0.7136], ["O", "2i", 0.0493, 0.2686, 0.1432], ["O", "2i", 0.1423, 0.2717, 0.4842], ["O", "2i", 0.1516, 0.4795, 0.7528], ["O", "2i", 0.234, 0.701, 0.461], ["O", "2i", 0.2552, 0.5612, 0.0728], ["O", "2i", 0.2648, 0.8674, 0.7628], ["O", "2i", 0.3404, 0.9047, 0.0707], ["O", "2i", 0.3511, 0.1374, 0.3176], ["O", "2i", 0.4409, 0.2895, 0.0775], ["O", "2i", 0.4459, 0.4776, 0.3497], ["O", "2i", 0.4503, 0.1337, 0.6462]], "relaxed_in": "r²SCANh", "starting_structure": "a measured one from the Crystallography Open Database", "before_relaxation": {"space_group": "P-1", "cell": {"a": 6.965, "b": 8.373, "c": 9.625, "alpha": 96.3, "beta": 106.72, "gamma": 103.28}, "sites": [["Zn", "2i", 0.0323, 0.113, 0.2862], ["Zn", "2i", 0.2508, 0.6946, 0.9094], ["Zn", "2i", 0.4647, 0.3057, 0.5114], ["Mo", "2i", 0.0208, 0.2957, 0.6251], ["Mo", "2i", 0.3001, 0.3964, 0.1591], ["Mo", "2i", 0.4952, 0.0115, 0.2441], ["O", "2i", 0.0212, 0.1272, 0.7172], ["O", "2i", 0.0493, 0.2668, 0.1416], ["O", "2i", 0.1441, 0.2685, 0.4857], ["O", "2i", 0.1484, 0.4838, 0.7513], ["O", "2i", 0.2336, 0.6991, 0.4607], ["O", "2i", 0.2532, 0.5624, 0.0738], ["O", "2i", 0.2637, 0.867, 0.7635], ["O", "2i", 0.3414, 0.906, 0.0712], ["O", "2i", 0.3506, 0.1395, 0.317], ["O", "2i", 0.4404, 0.29, 0.0732], ["O", "2i", 0.442, 0.479, 0.3491], ["O", "2i", 0.4504, 0.13, 0.6447]]}}, "values": {"volume_Å3_per_atom": 14.3, "density_g_per_cm3": 4.36, "formation_energy_eV_per_atom": -1.97, "band_gap_eV": 4.88, "least_direct_gap_eV": 4.95, "magnetic_order": "none"}, "measured": ["Measured at an unlisted temperature: a = 6.965 Å, b = 8.373 Å, c = 9.625 Å, α = 96.30°, β = 106.72° and γ = 103.28° (Abrahams, Journal of Chemical Physics 46, 2052, 1967; COD 1528282). The relaxed volume is 0.2% larger. In the measured cell, the relaxed fractional coordinates put every atom within 0.05 Å of its measured place."], "notes_on_the_results": {"notes": ["Relaxed ZnMoO₄: space group P-1, 36 atoms in the primitive cell, 14.30 Å³ per atom, 4.36 g/cm³", "Neighbours: Zn1 has 5 O at 1.94 to 2.11 Å [distorted ZnO₅ trigonal bipyramid]. Zn2 and Zn3 have 6 O at 1.99 to 2.24 Å [ZnO₆ octahedron, uneven bonds, angles 79 to 103°]. Mo1, Mo2 and Mo3 have 4 O at 1.72 to 1.81 Å [MoO₄ tetrahedron]. O1, O4, O5, O6, O8, O10 and O12 have 1 Mo at 1.72 to 1.76 Å and 1 Zn at 1.94 to 2.07 Å (Mo–O–Zn 139 to 170°). O2, O3, O7 and O9 have 1 Mo at 1.79 to 1.81 Å and 2 Zn at 2.01 to 2.14 Å. O11 has 1 Mo at 1.79 Å and 2 Zn at 1.99 and 2.24 Å. The shortest Zn–Zn distance is 3.12 Å, Zn–Mo 3.28 Å and Mo–Mo 3.81 Å.", "Formation energy: −1.970 eV per atom, from hcp Zn (space group P6_3/mmc), bcc Mo (space group Im-3m) and O₂ molecules.", "Magnetism: no moments.", "r²SCAN had relaxed the crystal to 14.37 Å³ per atom.", "Band gap (r²SCANh): 4.88 eV, indirect, from a point near k = (−0.33, 0.47, 0.25) to the zone-boundary point k = (0, 0, 0.5). The least direct gap is 4.95 eV, at a point near k = (−0.11, 0.22, 0.33). On this structure r²SCAN's gap is 3.98 eV, and its least direct gap is 4.05 eV. Here k is in the reciprocal axes of the conventional cell."]}, "run_times": {"this_calculation": ["The learned potential PET-MAD, first guess at the structure, which DFT may not use (36 atoms): 12 s on 4 vCPUs (AMD EPYC).", "r²SCAN single point, 3 runs (36 atoms): from 21 s (90 k-points) to 59 s (24 k-points, spin-polarised) on 16 vCPUs, summing to 2.0 min.", "r²SCAN single point (36 atoms, 8 k-points): 8 s on 4 vCPUs (AMD EPYC).", "r²SCAN relaxation (36 atoms, 24 k-points, 5 steps): 11 s on 16 vCPUs (AMD EPYC).", "r²SCANh relaxation (36 atoms, 8 k-points, 5 steps): 2.5 min on 16 vCPUs (Intel Xeon).", "r²SCAN single point with band energies, 2 runs (36 atoms, 24 k-points): 16 s (bands at 31 k-points) and 45 s (bands at 94 k-points) on 16 vCPUs.", "r²SCANh single point with band energies (36 atoms, 12 k-points, bands at 4 k-points): 65 s on 16 vCPUs (Intel Xeon).", "Together these used 1.8 vCPU-hours."]}}